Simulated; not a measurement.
{"formula": "Ti5C3As2", "space_group": "R-3m", "property": "electric field gradients and quadrupole couplings", "method": {"name": "r²SCAN", "program": "dft", "known_error": "In our tests on 74 crystals, 83 quadrupole couplings of various elements lay typically 10% from the measured ones, and within 25% four times in five, though small ones can be far off."}, "notes": ["The gradients are for atoms at rest. Vzz is the tensor's principal value of largest size. A coupling is the size of eQVzz/h, for the isotope's tabulated quadrupole moment Q (Stone, IAEA, INDC(NDS)-0833, 2021). A site's number counts its element's sites in the structure's order."], "structure": {"cell": {"a": 3.171, "c": 43.411}, "sites": [["Ti", "3a", 0, 0, 0], ["Ti", "6c", 0, 0, 0.1928], ["Ti", "6c", 0, 0, 0.2793], ["C", "3b", 0, 0, 0.5], ["C", "6c", 0, 0, 0.3625], ["As", "6c", 0, 0, 0.0973]], "relaxed_in": "r²SCAN", "starting_structure": "a calculated one, made by putting other elements into a structure from the Materials Project or the Crystallography Open Database and relaxing it with the learned potential PET-OMat"}, "values": {"sites": {"Ti1": {"Vzz_1e21_V_per_m2": -0.53, "asymmetry": 0.0, "isotope": "49Ti", "quadrupole_coupling_size_MHz": 3.19, "highest_NQR_line_MHz": 0.683}, "Ti2": {"Vzz_1e21_V_per_m2": 0.21, "asymmetry": 0.0, "isotope": "49Ti", "quadrupole_coupling_size_MHz": 1.25, "highest_NQR_line_MHz": 0.267}, "Ti3": {"Vzz_1e21_V_per_m2": 0.76, "asymmetry": 0.0, "isotope": "49Ti", "quadrupole_coupling_size_MHz": 4.52, "highest_NQR_line_MHz": 0.969}, "C1": {"Vzz_1e21_V_per_m2": 0.14, "asymmetry": 0.0}, "C2": {"Vzz_1e21_V_per_m2": 0.27, "asymmetry": 0.0}, "As": {"Vzz_1e21_V_per_m2": -12.2, "asymmetry": 0.0, "Vzz_axis": "along c", "isotope": "75As", "quadrupole_coupling_size_MHz": 91.9, "highest_NQR_line_MHz": 46.0}}}, "ground_state": {"method": "r²SCAN", "program": "dft", "energy_above_hull_meV_per_atom": 6, "magnetic_order": "none"}, "notes_on_the_results": {"notes": ["By Löwdin's projections, As's p orbital along the axis of Vzz holds 1.39 electrons, and the two across it 1.20 each on average. These counts move charge from anions to cations, so they compare only between sites with like neighbours, and to about 0.03 electron. In our tests an imbalance of under 0.2 electron followed the gradient poorly.", "At Ti1, Ti2, Ti3, C1 and C2, a coarser mesh of k-points may change the gradient by up to a quarter, or by 0.04 × 10²¹ V/m² where it is small."]}, "run_times": {"this_property": ["r²SCAN single point with electric field gradients, 2 runs (10 atoms): 9 s (1,600 k-points) and 21 s (3,362 k-points) on 16 vCPUs (AMD EPYC).", "r²SCAN single point (10 atoms, 1,024 k-points): 26 s on 4 vCPUs (AMD EPYC).", "Together these used 9.7 vCPU-minutes."]}}